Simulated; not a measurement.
{"material": "amorphous SiO₂/largely crystalline HfO₂ with an oxide layer of 75% Ge and 25% Pm", "family": "dipole layers between amorphous silica and largely crystalline hafnia", "design": {"dopant": "Ge", "codopant": "Pm", "share": 25}, "added_cations_1e14_per_cm2": {"Ge": 5.44, "Pm": 1.81}, "method": "Learned potentials made this structure. NEP89 quenched the two films, and PET-MAD relaxed them, and then, with every mass set to 25 u, melted the middle of the stack at 5000 K, held it at 3200 K for 4.5 ps, cooled it to 1400 K in 9 ps and then to 100 K, and relaxed it. r²SCAN in our DFT code at 500 eV (PAW, Γ point, dipole correction) then relaxed it for up to 12 steps, towards 0.12 eV/Å. Atoms tagged 0 stayed where the potentials put them, and those tagged 2 moved as one body. The undoped stacks' and crystalline oxides' values were calculated beforehand in our DFT code, with the same PAW files. A threshold shift is the vacuum step of a blank, which is the same stack with a layer of HfO₂, less this stack's. The learned potential is poor for open 4f shells, so it melted La in place of Pm, and only the DFT relaxation tells the two apart. There Pm is trivalent, with its 4f electrons held in the core, so their levels are left out of the gap.", "check_against_measurements": "This method missed its check: for six elements, differences between mean shifts were 0.32 V off, where 0.25 was allowed and predicting no change gives 0.44. That supports a large change's direction, and not its size. The other quantities are unchecked. No measured shift was compared for Ge. No measured shift was compared for Pm.", "limits": "There is no silicon channel, gate metal or fixed charge, and the layer was put at the interface by hand. The potentials have no explicit long-range electrostatics. PET-MAD's energies favour large dipoles more than r²SCAN's do, so it probably exaggerates differences between layers. The slab's free faces can set its gap. The melt's height is fixed by an assumed volume for each oxide, which the added thickness mostly repeats.", "note": "This is one small glass. Its step scatters from glass to glass by 0.6 to 1.2 V, depending on the layer, so only the mean of many is a prediction. A state's shares are as our DFT code divides it among the atoms, and another division would give other shares.", "caution": "Some of these results are doubtful; see the notes after them.", "zero_of_the_shifts": "The blank only adds HfO₂ to HfO₂, which should shift nothing, yet its vacuum step lies 0.26 ± 0.05 V from that of the stack with no layer, for an unknown cause. So the zero of these shifts is unsure by about that much, and those from the blank were mostly more negative than the measured ones. This layer's mean shift is negative from the blank and positive from the stack with no layer, so the calculation doesn't show which way it moves a threshold.", "threshold_shift_of_all_cells_V": {"mean": -0.128, "standard_error": 0.075, "cells": 126, "mean_from_the_stack_with_no_layer": 0.147}, "r2SCAN": {"vacuum_step_hafnia_less_silica_eV": -1.387, "slab_gap_eV": 3.553, "highest_filled_state_shares": {"O": 0.96, "Si": 0.0, "Hf": 0.04, "Ge": 0.0, "Pm": 0.0}, "lowest_empty_state_shares": {"O": 0.59, "Si": 0.02, "Hf": 0.12, "Ge": 0.24, "Pm": 0.02}, "threshold_shift_V": 0.242, "largest_force_left_eV_per_angstrom": 0.076, "dopants": {"Ge": {"effective_coordination_number": 4.19, "oxygen_bond_angstrom": 1.773, "share_of_its_oxygens_on_Si": 0.24, "share_of_its_oxygens_on_Hf": 0.62}, "Pm": {"effective_coordination_number": 4.53, "oxygen_bond_angstrom": 2.336, "share_of_its_oxygens_on_Si": 0.55, "share_of_its_oxygens_on_Hf": 0.36}}, "Si_O_Si_bridges": 42, "oxygens_on_one_Si": 12, "O_O_bonds": 0}, "structure_from_the_learned_potentials": {"cell_angstrom": [10.5, 10.5, 29.0], "elements": "O O O O O O O O O Si O O Si Si O Si Si Si O O O O O O O Si O O O O O Si O O O O O O O O O O Si Si Si O Si O O O Si O O O Si Si O O Si Si Si O Si O Si Si O O Si O Si Si O Hf O O Hf Hf Hf O O Hf Hf O O O O Hf O O O O Hf Hf Hf Hf Hf O O O O Hf Hf O O O Hf O Hf O O O Hf Hf O O Hf O O Hf O Hf O O O Hf Hf O O O O O O Hf O O O O O O O O O O O Ge Ge Ge O O O O O Pm O O O O O O Pm O Ge O Ge O Ge", "tags": "01101110110101000101001000100111001000011100110111111101000100000100111121112212122111121122111111222112222212221121222222121221111122122212111111111111111111111111111", "positions_angstrom": [[2.528, 2.356, 7.666], [1.988, 7.29, 11.034], [9.295, 10.242, 10.7], [9.384, 2.866, 5.393], [2.467, 2.695, 11.998], [0.392, 4.142, 11.453], [10.106, 6.491, 11.993], [5.701, 1.542, 8.051], [4.098, 2.201, 10.032], [1.454, 8.051, 9.694], [9.777, 0.232, 5.662], [10.289, 7.966, 9.833], [1.121, 2.605, 8.44], [6.43, 1.354, 11.926], [4.651, 5.591, 5.123], [5.046, 5.304, 8.277], [5.757, 1.38, 6.438], [10.182, 9.639, 9.545], [10.267, 6.33, 7.478], [1.048, 2.076, 9.937], [6.161, 8.542, 7.78], [0.676, 4.146, 8.283], [5.365, 10.014, 14.738], [8.3, 8.687, 6.111], [2.06, 7.514, 8.264], [2.782, 2.344, 6.047], [2.328, 5.042, 17.852], [6.246, 7.569, 5.338], [6.214, 5.723, 7.246], [5.119, 7.357, 14.811], [1.352, 9.704, 9.586], [9.599, 5.078, 11.31], [2.756, 3.814, 5.359], [6.211, 10.37, 5.964], [6.665, 1.979, 10.446], [10.495, 1.789, 7.598], [9.468, 9.701, 8.117], [2.093, 6.323, 5.954], [4.251, 1.66, 5.825], [4.618, 8.92, 10.112], [3.419, 0.246, 11.604], [7.01, 7.837, 10.204], [6.706, 8.83, 6.284], [8.045, 3.649, 5.979], [4.541, 9.583, 11.585], [8.459, 3.812, 14.641], [3.29, 5.213, 5.942], [6.052, 4.414, 13.604], [8.313, 4.569, 12.142], [4.857, 6.604, 9.193], [3.714, 1.83, 11.55], [5.628, 4.036, 9.09], [6.056, 10.241, 11.828], [0.847, 8.522, 13.026], [1.117, 7.121, 6.992], [7.636, 4.793, 13.628], [1.428, 1.684, 5.398], [7.371, 4.934, 5.151], [9.78, 4.975, 8.245], [0.962, 2.635, 11.445], [6.162, 5.963, 5.64], [6.855, 2.518, 6.003], [9.676, 9.382, 6.546], [8.59, 4.231, 7.419], [10.389, 1.69, 5.966], [5.72, 7.993, 9.278], [3.717, 4.89, 7.472], [0.492, 8.458, 6.301], [4.382, 8.777, 14.488], [9.23, 5.242, 9.748], [5.545, 2.455, 9.361], [1.148, 7.019, 12.432], [3.614, 9.089, 23.877], [3.444, 3.333, 18.004], [0.47, 8.319, 15.977], [7.293, 4.169, 17.671], [1.865, 2.688, 23.447], [1.866, 7.937, 23.444], [9.362, 1.386, 13.866], [7.117, 6.648, 23.813], [0.045, 2.631, 15.331], [3.614, 5.273, 22.346], [5.365, 7.936, 23.445], [9.889, 4.473, 17.378], [7.045, 5.112, 20.184], [8.608, 9.76, 18.373], [2.094, 7.896, 18.263], [0.119, 0.023, 22.346], [2.397, 2.436, 16.535], [8.351, 1.133, 15.601], [0.113, 3.839, 23.87], [5.364, 9.403, 22.057], [1.894, 0.815, 19.665], [6.553, 2.962, 19.22], [5.531, 6.405, 19.786], [7.4, 8.336, 17.943], [8.777, 3.01, 16.576], [10.189, 1.647, 17.681], [0.116, 6.649, 23.813], [3.617, 1.399, 23.819], [1.866, 4.152, 22.055], [6.497, 0.545, 16.02], [5.391, 10.377, 19.435], [8.868, 9.407, 22.053], [1.868, 1.426, 21.865], [8.869, 6.678, 21.859], [8.865, 2.686, 23.44], [0.116, 9.09, 23.871], [8.938, 0.963, 19.298], [7.112, 3.837, 23.866], [5.362, 1.424, 21.859], [7.116, 1.397, 23.81], [9.029, 5.034, 19.073], [1.907, 6.234, 19.359], [5.365, 6.675, 21.861], [1.795, 0.026, 17.539], [5.364, 2.687, 23.44], [8.865, 4.156, 22.052], [8.871, 1.427, 21.857], [0.115, 5.272, 22.345], [1.868, 6.674, 21.861], [7.116, 0.021, 22.344], [7.062, 5.693, 15.806], [3.615, 3.84, 23.872], [2.186, 2.664, 19.337], [7.114, 5.272, 22.345], [3.615, 0.022, 22.35], [0.111, 0.213, 20.18], [7.043, 0.714, 20.157], [8.449, 6.807, 18.484], [5.634, 2.195, 15.461], [3.521, 10.309, 20.171], [1.868, 9.401, 22.053], [8.867, 7.939, 23.441], [8.59, 3.016, 19.573], [3.615, 6.647, 23.817], [0.116, 1.398, 23.816], [5.363, 4.154, 22.05], [3.64, 5.855, 20.208], [7.116, 9.088, 23.87], [5.786, 9.922, 17.566], [4.59, 4.44, 16.217], [5.666, 6.788, 17.768], [7.391, 1.737, 17.763], [7.651, 1.551, 12.903], [4.908, 3.525, 14.6], [0.207, 9.226, 14.485], [6.839, 7.201, 14.992], [6.101, 8.393, 19.647], [7.711, 6.532, 13.587], [4.122, 8.664, 12.869], [5.105, 4.44, 18.697], [3.28, 3.663, 14.17], [8.425, 8.452, 11.74], [4.851, 1.848, 18.753], [9.197, 9.794, 13.806], [0.074, 1.737, 12.388], [1.702, 6.076, 13.566], [5.042, 2.072, 12.497], [0.787, 0.341, 14.954], [1.626, 4.598, 15.272], [7.514, 8.525, 15.886], [0.953, 1.414, 16.42], [0.221, 5.436, 20.075], [1.934, 8.869, 16.84], [3.076, 8.836, 15.498], [5.936, 5.192, 17.07]]}, "structure_after_r2SCAN": {"cell_angstrom": [10.5, 10.5, 29.0], "elements": "O O O O O O O O O Si O O Si Si O Si Si Si O O O O O O O Si O O O O O Si O O O O O O O O O O Si Si Si O Si O O O Si O O O Si Si O O Si Si Si O Si O Si Si O O Si O Si Si O Hf O O Hf Hf Hf O O Hf Hf O O O O Hf O O O O Hf Hf Hf Hf Hf O O O O Hf Hf O O O Hf O Hf O O O Hf Hf O O Hf O O Hf O Hf O O O Hf Hf O O O O O O Hf O O O O O O O O O O O Ge Ge Ge O O O O O Pm O O O O O O Pm O Ge O Ge O Ge", "tags": "01101110110101000101001000100111001000011100110111111101000100000100111121112212122111121122111111222112222212221121222222121221111122122212111111111111111111111111111", "positions_angstrom": [[2.528, 2.356, 7.666], [2.025, 7.235, 11.014], [9.316, 10.213, 10.721], [9.384, 2.866, 5.393], [2.596, 2.774, 11.97], [0.459, 4.142, 11.443], [10.167, 6.505, 11.981], [5.701, 1.542, 8.051], [4.187, 2.178, 10.049], [1.467, 8.033, 9.704], [9.777, 0.232, 5.662], [10.292, 7.96, 9.844], [1.121, 2.605, 8.44], [6.56, 1.364, 11.892], [4.651, 5.591, 5.123], [5.046, 5.304, 8.277], [5.757, 1.38, 6.438], [10.192, 9.638, 9.545], [10.267, 6.33, 7.478], [1.112, 2.082, 9.936], [6.161, 8.542, 7.78], [0.676, 4.146, 8.283], [5.493, 10.064, 14.727], [8.3, 8.687, 6.111], [2.06, 7.514, 8.264], [2.782, 2.344, 6.047], [2.539, 5.033, 17.741], [6.246, 7.569, 5.338], [6.214, 5.723, 7.246], [5.28, 7.421, 14.82], [1.361, 9.686, 9.596], [9.669, 5.076, 11.308], [2.756, 3.814, 5.359], [6.211, 10.37, 5.964], [6.767, 1.996, 10.409], [10.495, 1.789, 7.598], [9.468, 9.701, 8.117], [2.093, 6.323, 5.954], [4.251, 1.66, 5.825], [4.678, 8.946, 10.123], [3.523, 0.279, 11.67], [7.046, 7.818, 10.208], [6.706, 8.83, 6.284], [8.045, 3.649, 5.979], [4.644, 9.61, 11.593], [8.613, 3.912, 14.65], [3.29, 5.213, 5.942], [6.188, 4.469, 13.613], [8.393, 4.6, 12.155], [4.869, 6.611, 9.193], [3.832, 1.86, 11.579], [5.653, 4.043, 9.081], [6.164, 10.257, 11.816], [1.069, 8.459, 13.058], [1.117, 7.121, 6.992], [7.76, 4.872, 13.65], [1.428, 1.684, 5.398], [7.371, 4.934, 5.151], [9.78, 4.975, 8.245], [1.089, 2.66, 11.437], [6.162, 5.963, 5.64], [6.855, 2.518, 6.003], [9.676, 9.382, 6.546], [8.59, 4.231, 7.419], [10.389, 1.69, 5.966], [5.753, 7.99, 9.285], [3.717, 4.89, 7.472], [0.492, 8.458, 6.301], [4.518, 8.822, 14.479], [9.263, 5.24, 9.758], [5.61, 2.461, 9.357], [1.234, 6.949, 12.443], [3.849, 9.128, 23.833], [3.687, 3.329, 17.928], [0.605, 8.302, 15.991], [7.508, 4.202, 17.6], [2.1, 2.727, 23.403], [2.1, 7.976, 23.401], [9.514, 1.269, 13.787], [7.352, 6.687, 23.77], [0.236, 2.617, 15.254], [3.849, 5.312, 22.302], [5.6, 7.975, 23.402], [10.123, 4.47, 17.319], [7.28, 5.152, 20.136], [8.846, 9.768, 18.347], [2.292, 7.883, 18.222], [0.354, 0.062, 22.302], [2.576, 2.418, 16.508], [8.522, 1.154, 15.527], [0.348, 3.878, 23.826], [5.599, 9.442, 22.013], [2.126, 0.876, 19.637], [6.769, 2.981, 19.155], [5.747, 6.413, 19.747], [7.628, 8.355, 17.912], [8.976, 3.025, 16.506], [10.378, 1.656, 17.617], [0.351, 6.688, 23.769], [3.851, 1.438, 23.775], [2.101, 4.192, 22.011], [6.679, 0.557, 15.999], [5.619, 10.372, 19.425], [9.102, 9.446, 22.009], [2.102, 1.465, 21.821], [9.103, 6.717, 21.815], [9.1, 2.725, 23.396], [0.351, 9.13, 23.827], [9.162, 0.982, 19.247], [7.347, 3.876, 23.822], [5.597, 1.463, 21.815], [7.351, 1.436, 23.766], [9.257, 5.051, 19.01], [2.133, 6.202, 19.271], [5.6, 6.714, 21.818], [1.966, 0.028, 17.512], [5.598, 2.726, 23.396], [9.099, 4.195, 22.008], [9.106, 1.466, 21.813], [0.35, 5.311, 22.301], [2.103, 6.714, 21.818], [7.35, 0.06, 22.3], [7.267, 5.799, 15.756], [3.85, 3.879, 23.829], [2.455, 2.718, 19.305], [7.349, 5.312, 22.301], [3.85, 0.061, 22.307], [0.345, 0.276, 20.14], [7.273, 0.721, 20.119], [8.698, 6.823, 18.401], [5.822, 2.216, 15.444], [3.741, 10.351, 20.132], [2.103, 9.44, 22.009], [9.101, 7.978, 23.398], [8.802, 3.04, 19.505], [3.85, 6.687, 23.773], [0.35, 1.437, 23.773], [5.598, 4.193, 22.007], [3.853, 5.858, 20.153], [7.351, 9.128, 23.826], [6.003, 9.941, 17.558], [4.811, 4.462, 16.186], [5.894, 6.814, 17.736], [7.606, 1.752, 17.709], [7.809, 1.547, 12.844], [5.067, 3.534, 14.581], [0.349, 9.16, 14.47], [7.0, 7.308, 14.957], [6.346, 8.401, 19.617], [7.832, 6.628, 13.532], [4.249, 8.676, 12.869], [5.327, 4.454, 18.658], [3.43, 3.649, 14.194], [8.545, 8.35, 11.658], [5.081, 1.856, 18.698], [9.347, 9.69, 13.722], [0.266, 1.712, 12.385], [1.694, 5.949, 13.573], [5.188, 2.103, 12.49], [0.908, 0.288, 14.922], [1.749, 4.5, 15.295], [7.685, 8.631, 15.85], [1.134, 1.393, 16.362], [0.448, 5.452, 20.02], [2.082, 8.873, 16.82], [3.205, 8.863, 15.468], [6.16, 5.232, 17.012]]}, "notes_on_the_results": {"known_limit": "Where our DFT code holds a lanthanide's 4f shell in the core, it uses pslibrary's PAW files with an added f projector. That projector was set by agreement with VASP, so a repeat in VASP isn't wholly independent. "}, "run_times": ["melt and quench of 2 cells with the learned potential PET-MAD, 64 runs (167 atoms): 2,065 to 4,726 s each on 4 vCPUs (AMD EPYC, Intel Xeon).", "r²SCAN relaxation in our DFT code, 127 runs (167 atoms): 105 to 1,175 s each on 16 vCPUs (AMD EPYC, Intel Xeon).", "HSE06 single point in our DFT code, 4 runs (167 atoms): 451 to 855 s each on 16 vCPUs (AMD EPYC)."]}